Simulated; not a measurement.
{"formula": "Ta6IrSb", "space_group": "Pm-3", "property": "optical response and colour of a metal", "method": {"name": "r²SCAN", "program": "dft", "known_error": "In our tests on 21 metals, its reflectance near 633 nm missed the measured one by 4 percentage points in the median, but by 19 to 28 in copper, TiN and AuAl₂, and in an earlier test by 38 in VN."}, "notes": ["The spectrum is that of independent particles, without local fields or spin–orbit coupling. The free electrons' damping isn't calculated, but taken as 0.1 eV. The transitions between bands are smeared by 0.1 eV, and their lifetimes, which would smooth peaks and dips, are left out.", "A reflectance is a flat surface's at normal incidence, and the colour is that of its mirror reflection in daylight. They and ε are means over polarisations. The film is free-standing and has that mean ε, and the sunlight is AM1.5G. The sphere is far smaller than the wavelength, and a value for a range is a mean over photon energy.", "The lowest plasmon is taken as the first energy at which ε₁ rises through zero with an ε₂ under 2, or under 5 if that zero is sharp. The strongest peak of energy loss can lie far higher. Over 8 eV ε₁ often grazes zero, so the plasmon can be many eV wide, and another zero could have counted. Its energy hasn't been tested against measurement."], "caution": "The crystal's structure or ground state is in some doubt; see the notes after the results.", "values": {"unscreened_plasma_energy_of_free_electrons_eV": 2.39, "lowest_plasmon_eV": 21.85, "interband_onset_eV": null, "reflectance_percent": {"450 nm": 56, "550 nm": 63, "633 nm": 65, "650 nm": 64}, "permittivity_at_633_nm": {"ε1": 1.4, "ε2": 43}, "interband_ε2": {"0.5 eV": 78, "0.75 eV": 44, "1 eV": 33, "1.25 eV": 37, "1.5 eV": 38, "2 eV": 42, "3 eV": 21, "5 eV": 12}, "colour_CIELAB": {"L*": 83, "a*": 1, "b*": 6, "C*": 6}, "sunlight_absorbed_by_an_opaque_piece_percent": 39, "daylight_through_a_10_nm_film_percent": 13, "absorption_of_a_small_sphere_in_water_um2_per_um3": {"400 to 700 nm": 10, "700 to 1350 nm": 2.9}, "mean_interband_ε2_from_800_to_2500_nm": 42}, "structure": {"cell": {"a": 5.212}, "sites": [["Ta", "6f", 0.246, 0, 0.5], ["Ir", "1a", 0, 0, 0], ["Sb", "1b", 0.5, 0.5, 0.5]], "relaxed_in": "r²SCAN", "starting_structure": "a calculated one from the Open Quantum Materials Database"}, "ground_state": {"method": "r²SCAN", "program": "dft", "energy_above_hull_meV_per_atom": 88, "magnetic_order": "none"}, "notes_on_the_results": {"notes": ["The mean ε₁ first rises through zero at 0.73 eV, but with an ε₂ of 48 that is too damped to count as a plasmon. The lowest zero that is sharp, or has little loss, is the plasmon at 21.85 eV.", "Up to 8 eV, the mean ε₂ of the transitions between bands has a local peak of 43 at 1.8 eV. It is already over 1 at 0.3 eV, the lowest energy that is looked at, so no onset is given. A clear window, in which it stays under 1 just above the plasmon, is looked for only where the plasmon lies under 5 eV.", "The absorption of a small sphere of it in water has no strong, clear peak between 0.5 and 5 eV, but rises to 43 μm² per μm³ by 5 eV. The sphere's plasmon needs ε₁ near −3.5 and a small ε₂.", "The remaining notes are on the crystal's structure and ground state.", "Spin–orbit coupling takes the ground state's density of states at the Fermi level from 0.74 to 0.33 per eV per atom. So large a change may come from a sharp peak, and is then unreliable."]}, "run_times": {"this_property": ["r²SCAN single point with independent-particle optics (8 atoms, 432 k-points, 134 bands, k·p interpolation between the k-points): 50 s on 4 vCPUs (Intel Xeon)."]}}